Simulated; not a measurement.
{"material": "amorphous SiO₂/largely crystalline HfO₂ with an oxide layer of 50% La and 50% Pm", "family": "dipole layers between amorphous silica and largely crystalline hafnia", "design": {"dopant": "La", "codopant": "Pm", "share": 50}, "added_cations_1e14_per_cm2": {"La": 3.63, "Pm": 3.63}, "method": "Learned potentials made this structure. NEP89 quenched the two films, and PET-MAD relaxed them, and then, with every mass set to 25 u, melted the middle of the stack at 5000 K, held it at 3200 K for 4.5 ps, cooled it to 1400 K in 9 ps and then to 100 K, and relaxed it. r²SCAN in our DFT code at 500 eV (PAW, Γ point, dipole correction) then relaxed it for up to 12 steps, towards 0.12 eV/Å. Atoms tagged 0 stayed where the potentials put them, and those tagged 2 moved as one body. The undoped stacks' and crystalline oxides' values were calculated beforehand in our DFT code, with the same PAW files. A threshold shift is the vacuum step of a blank, which is the same stack with a layer of HfO₂, less this stack's. The learned potential is poor for open 4f shells, so it melted La in place of Pm, and only the DFT relaxation tells the two apart. There Pm is trivalent, with its 4f electrons held in the core, so their levels are left out of the gap.", "check_against_measurements": "This method missed its check: for six elements, differences between mean shifts were 0.32 V off, where 0.25 was allowed and predicting no change gives 0.44. That supports a large change's direction, and not its size. The other quantities are unchecked. No measured shift was compared for Pm.", "limits": "There is no silicon channel, gate metal or fixed charge, and the layer was put at the interface by hand. The potentials have no explicit long-range electrostatics. PET-MAD's energies favour large dipoles more than r²SCAN's do, so it probably exaggerates differences between layers. The slab's free faces can set its gap. The melt's height is fixed by an assumed volume for each oxide, which the added thickness mostly repeats.", "note": "This is one small glass. Its step scatters from glass to glass by 0.6 to 1.2 V, depending on the layer, so only the mean of many is a prediction. A state's shares are as our DFT code divides it among the atoms, and another division would give other shares.", "caution": "Some of these results are doubtful; see the notes after them.", "zero_of_the_shifts": "The blank only adds HfO₂ to HfO₂, which should shift nothing, yet its vacuum step lies 0.26 ± 0.05 V from that of the stack with no layer, for an unknown cause. So the zero of these shifts is unsure by about that much, and those from the blank were mostly more negative than the measured ones.", "threshold_shift_of_all_cells_V": {"mean": -0.675, "standard_error": 0.064, "cells": 128, "mean_from_the_stack_with_no_layer": -0.411}, "r2SCAN": {"vacuum_step_hafnia_less_silica_eV": -1.14, "slab_gap_eV": 4.074, "highest_filled_state_shares": {"O": 0.94, "Si": 0.01, "Hf": 0.04, "La": 0.01, "Pm": 0.01}, "lowest_empty_state_shares": {"O": 0.42, "Si": 0.0, "Hf": 0.57, "La": 0.01, "Pm": 0.01}, "threshold_shift_V": 0.037, "largest_force_left_eV_per_angstrom": 0.118, "dopants": {"La": {"effective_coordination_number": 6.06, "oxygen_bond_angstrom": 2.467, "share_of_its_oxygens_on_Si": 0.38, "share_of_its_oxygens_on_Hf": 0.57}, "Pm": {"effective_coordination_number": 5.05, "oxygen_bond_angstrom": 2.355, "share_of_its_oxygens_on_Si": 0.47, "share_of_its_oxygens_on_Hf": 0.47}}, "Si_O_Si_bridges": 42, "oxygens_on_one_Si": 12, "O_O_bonds": 0}, "structure_from_the_learned_potentials": {"cell_angstrom": [10.5, 10.5, 29.0], "elements": "O Si O Si O O Si Si O Si O Si O O O O Si O O O O Si Si O O O Si O O O O O Si O O O O Si O O O O Si O O Si Si Si O O O Si O O Si O O O O O O Si Si O O O O O Si Si Si Si O O O O O Hf O Hf O Hf O O O O Hf O O O Hf O O O Hf Hf O O O O O Hf O O O Hf O O O O O Hf Hf Hf Hf Hf Hf O O Hf O O O O Hf Hf O Hf O O Hf O Hf O O O O Hf Hf Hf O O O O O O La O O Pm La O O Pm Pm Pm O O O O O O La La", "tags": "11000111100000111010100001100110101010001001010000001100100111111111110012121112111122121221121111122122122212211212212221221212222211112212121111111111111111111111", "positions_angstrom": [[0.865, 7.636, 13.204], [6.784, 10.389, 11.326], [5.775, 4.204, 5.416], [0.482, 7.724, 6.059], [7.397, 4.171, 7.426], [2.855, 3.669, 9.802], [3.809, 0.548, 11.772], [6.226, 7.539, 12.787], [7.345, 3.074, 12.318], [7.151, 4.893, 5.979], [1.87, 5.605, 8.294], [2.647, 4.184, 8.305], [4.549, 8.046, 6.317], [10.038, 4.964, 7.29], [7.047, 2.771, 9.553], [3.059, 3.018, 16.002], [5.765, 7.143, 9.824], [0.224, 9.252, 5.514], [6.737, 9.006, 12.194], [6.677, 8.81, 7.43], [5.442, 0.714, 11.608], [1.114, 0.074, 5.967], [10.056, 5.0, 5.659], [2.691, 8.866, 8.22], [0.391, 0.531, 7.335], [5.794, 3.614, 16.51], [3.699, 3.593, 11.186], [0.072, 7.45, 7.634], [1.223, 1.496, 5.186], [10.233, 5.586, 9.738], [10.41, 9.702, 11.705], [8.544, 4.627, 5.155], [2.964, 8.798, 9.825], [0.797, 4.043, 5.179], [3.289, 2.11, 11.735], [3.434, 2.932, 5.47], [6.896, 10.228, 9.72], [5.918, 7.465, 6.948], [4.088, 4.281, 7.569], [10.306, 6.548, 5.177], [4.905, 7.688, 13.715], [8.363, 1.619, 7.52], [0.286, 5.98, 8.315], [0.087, 1.788, 12.042], [2.669, 10.062, 6.02], [9.314, 5.699, 11.057], [9.507, 0.617, 8.143], [7.537, 9.067, 8.775], [5.611, 6.534, 8.24], [2.092, 7.518, 6.007], [8.942, 9.605, 8.247], [4.738, 3.371, 6.373], [8.224, 0.513, 11.829], [9.824, 1.012, 9.694], [7.131, 2.637, 7.91], [1.788, 3.089, 7.432], [7.3, 7.747, 9.675], [5.706, 2.26, 7.143], [6.842, 6.506, 6.011], [10.059, 4.864, 12.234], [3.176, 10.276, 10.463], [9.784, 0.65, 11.266], [6.9, 3.691, 10.928], [5.246, 3.985, 10.987], [5.849, 6.652, 11.414], [4.402, 8.039, 9.981], [7.384, 7.111, 13.859], [1.718, 8.062, 10.654], [0.434, 8.151, 11.737], [4.508, 3.522, 15.446], [1.808, 2.898, 5.795], [3.081, 8.616, 6.655], [0.057, 2.927, 18.127], [2.093, 9.002, 23.841], [9.091, 5.382, 20.088], [5.593, 9.0, 23.837], [5.644, 2.592, 20.021], [0.203, 6.733, 19.653], [5.143, 8.751, 16.523], [3.844, 2.602, 23.403], [2.011, 2.685, 19.943], [5.538, 9.325, 18.441], [5.676, 7.92, 19.954], [3.904, 3.295, 18.467], [3.846, 4.072, 22.012], [7.346, 4.07, 22.021], [3.79, 1.708, 19.702], [2.102, 6.559, 23.786], [0.821, 3.516, 14.379], [0.343, 4.075, 22.025], [7.343, 2.598, 23.408], [9.115, 0.499, 20.162], [5.596, 0.093, 20.181], [9.093, 6.558, 23.793], [4.028, 6.71, 19.699], [0.451, 1.516, 19.66], [4.466, 5.081, 14.921], [8.9, 4.383, 16.006], [1.781, 6.124, 15.64], [2.097, 3.75, 23.833], [7.347, 1.345, 21.822], [5.755, 4.022, 18.551], [3.852, 6.6, 21.827], [0.336, 1.349, 21.827], [7.268, 5.48, 18.067], [5.596, 5.189, 22.309], [0.341, 9.32, 22.028], [7.346, 6.598, 21.831], [3.511, 8.358, 18.725], [3.842, 9.32, 22.021], [9.091, 3.749, 23.841], [9.031, 4.289, 17.961], [0.937, 3.493, 12.538], [3.845, 7.851, 23.414], [2.125, 9.694, 18.093], [0.343, 7.853, 23.421], [9.093, 5.19, 22.317], [0.681, 8.296, 18.493], [5.595, 1.306, 23.773], [7.344, 7.85, 23.417], [3.842, 1.345, 21.822], [7.345, 0.006, 18.163], [7.346, 9.317, 22.023], [5.595, 6.556, 23.787], [9.078, 9.234, 18.105], [0.342, 2.602, 23.411], [2.176, 10.272, 16.195], [5.594, 10.434, 22.304], [0.346, 6.601, 21.836], [9.091, 9.001, 23.845], [2.092, 10.437, 22.31], [5.591, 3.748, 23.834], [7.36, 6.786, 19.655], [10.491, 5.754, 17.87], [0.201, 0.27, 18.011], [9.032, 8.004, 19.773], [2.092, 1.31, 23.778], [9.092, 10.438, 22.311], [7.244, 1.298, 19.727], [2.096, 5.191, 22.311], [5.034, 2.405, 14.408], [9.09, 1.307, 23.784], [9.364, 1.089, 14.896], [5.665, 5.377, 20.197], [9.294, 8.51, 16.26], [2.78, 4.51, 12.198], [2.962, 6.461, 13.715], [3.397, 10.35, 13.128], [7.233, 8.029, 17.991], [7.444, 2.54, 14.54], [2.234, 4.593, 17.598], [9.55, 7.294, 11.394], [7.674, 2.911, 18.592], [0.747, 1.652, 15.914], [8.497, 9.594, 14.252], [10.15, 6.329, 15.334], [4.439, 5.79, 17.948], [7.852, 5.058, 10.721], [2.026, 0.141, 20.012], [2.101, 5.879, 19.945], [6.742, 0.271, 14.686], [4.005, 0.387, 18.128], [4.417, 0.109, 15.164], [5.994, 6.686, 16.095]]}, "structure_after_r2SCAN": {"cell_angstrom": [10.5, 10.5, 29.0], "elements": "O Si O Si O O Si Si O Si O Si O O O O Si O O O O Si Si O O O Si O O O O O Si O O O O Si O O O O Si O O Si Si Si O O O Si O O Si O O O O O O Si Si O O O O O Si Si Si Si O O O O O Hf O Hf O Hf O O O O Hf O O O Hf O O O Hf Hf O O O O O Hf O O O Hf O O O O O Hf Hf Hf Hf Hf Hf O O Hf O O O O Hf Hf O Hf O O Hf O Hf O O O O Hf Hf Hf O O O O O O La O O Pm La O O Pm Pm Pm O O O O O O La La", "tags": "11000111100000111010100001100110101010001001010000001100100111111111110012121112111122121221121111122122122212211212212221221212222211112212121111111111111111111111", "positions_angstrom": [[0.734, 7.734, 13.086], [6.792, 10.446, 11.253], [5.775, 4.204, 5.416], [0.482, 7.724, 6.059], [7.397, 4.171, 7.426], [2.898, 3.656, 9.778], [3.82, 0.584, 11.672], [6.379, 7.516, 12.609], [7.525, 3.146, 12.215], [7.151, 4.893, 5.979], [1.87, 5.605, 8.294], [2.647, 4.184, 8.305], [4.549, 8.046, 6.317], [10.038, 4.964, 7.29], [7.057, 2.794, 9.537], [3.215, 2.607, 15.431], [5.76, 7.164, 9.778], [0.224, 9.252, 5.514], [6.796, 9.026, 12.066], [6.677, 8.81, 7.43], [5.447, 0.75, 11.508], [1.114, 0.074, 5.967], [10.056, 5.0, 5.659], [2.691, 8.866, 8.22], [0.391, 0.531, 7.335], [5.853, 3.472, 15.952], [3.717, 3.602, 11.18], [0.072, 7.45, 7.634], [1.223, 1.496, 5.186], [10.298, 5.533, 9.757], [10.409, 9.837, 11.669], [8.544, 4.627, 5.155], [2.998, 8.878, 9.8], [0.797, 4.043, 5.179], [3.27, 2.131, 11.726], [3.434, 2.932, 5.47], [6.895, 10.264, 9.654], [5.918, 7.465, 6.948], [4.088, 4.281, 7.569], [10.306, 6.548, 5.177], [5.103, 7.592, 13.578], [8.363, 1.619, 7.52], [0.286, 5.98, 8.315], [0.08, 1.971, 11.948], [2.669, 10.062, 6.02], [9.324, 5.795, 11.021], [9.507, 0.617, 8.143], [7.537, 9.067, 8.775], [5.611, 6.534, 8.24], [2.092, 7.518, 6.007], [8.942, 9.605, 8.247], [4.738, 3.371, 6.373], [8.218, 0.586, 11.765], [9.835, 1.074, 9.659], [7.131, 2.637, 7.91], [1.788, 3.089, 7.432], [7.301, 7.752, 9.653], [5.706, 2.26, 7.143], [6.842, 6.506, 6.011], [10.066, 5.108, 12.32], [3.212, 10.391, 10.31], [9.778, 0.787, 11.238], [6.938, 3.746, 10.887], [5.273, 3.99, 10.992], [5.872, 6.61, 11.315], [4.418, 8.087, 9.984], [7.62, 7.072, 13.558], [1.751, 8.167, 10.645], [0.397, 8.279, 11.619], [4.559, 3.383, 14.88], [1.808, 2.898, 5.795], [3.081, 8.616, 6.655], [0.112, 2.774, 17.498], [2.14, 8.832, 23.272], [9.149, 5.188, 19.514], [5.64, 8.83, 23.268], [5.681, 2.438, 19.45], [0.257, 6.53, 19.08], [5.127, 8.604, 16.108], [3.891, 2.433, 22.834], [2.04, 2.535, 19.432], [5.591, 9.152, 17.973], [5.709, 7.732, 19.445], [3.916, 3.182, 17.896], [3.893, 3.902, 21.443], [7.392, 3.901, 21.452], [3.813, 1.594, 19.14], [2.149, 6.389, 23.216], [0.891, 3.586, 14.378], [0.39, 3.905, 21.455], [7.39, 2.428, 22.838], [9.163, 0.294, 19.578], [5.648, -0.045, 19.64], [9.14, 6.388, 23.223], [4.044, 6.528, 19.149], [0.498, 1.392, 19.113], [4.251, 4.97, 14.618], [8.774, 4.377, 15.454], [1.769, 6.245, 15.186], [2.144, 3.581, 23.264], [7.394, 1.176, 21.252], [5.781, 3.867, 18.009], [3.899, 6.43, 21.258], [0.383, 1.179, 21.257], [7.299, 5.324, 17.553], [5.643, 5.019, 21.74], [0.388, 9.151, 21.458], [7.393, 6.429, 21.261], [3.532, 8.215, 18.278], [3.889, 9.15, 21.451], [9.138, 3.58, 23.272], [9.079, 4.155, 17.375], [0.921, 3.644, 12.53], [3.892, 7.681, 22.845], [2.162, 9.516, 17.59], [0.39, 7.684, 22.852], [9.14, 5.02, 21.748], [0.706, 8.156, 18.011], [5.642, 1.136, 23.204], [7.39, 7.681, 22.848], [3.889, 1.175, 21.252], [7.382, -0.145, 17.639], [7.392, 9.148, 21.454], [5.642, 6.386, 23.218], [9.135, 9.107, 17.684], [0.389, 2.432, 22.842], [2.187, 10.089, 15.707], [5.641, 10.264, 21.735], [0.392, 6.431, 21.266], [9.138, 8.832, 23.276], [2.139, 10.268, 21.741], [5.638, 3.578, 23.265], [7.401, 6.616, 19.131], [10.516, 5.627, 17.256], [0.263, 0.133, 17.478], [9.084, 7.812, 19.277], [2.139, 1.14, 23.209], [9.139, 10.268, 21.742], [7.289, 1.161, 19.161], [2.143, 5.021, 21.742], [5.192, 2.424, 13.774], [9.136, 1.137, 23.215], [9.447, 1.037, 14.525], [5.697, 5.2, 19.646], [9.329, 8.399, 15.811], [2.756, 4.58, 12.109], [2.971, 6.704, 13.42], [3.417, 10.224, 12.935], [7.287, 7.888, 17.51], [7.514, 2.46, 14.323], [2.322, 4.527, 16.742], [9.557, 7.43, 11.154], [7.726, 2.754, 18.006], [0.816, 1.446, 15.533], [8.504, 9.603, 14.008], [10.069, 6.333, 14.866], [4.496, 5.669, 17.394], [7.887, 5.124, 10.65], [2.064, 0.009, 19.461], [2.135, 5.704, 19.361], [6.79, 0.261, 14.523], [4.049, 0.255, 17.589], [4.48, 0.174, 14.963], [6.053, 6.542, 15.682]]}, "notes_on_the_results": {"known_limit": "Where our DFT code holds a lanthanide's 4f shell in the core, it uses pslibrary's PAW files with an added f projector. That projector was set by agreement with VASP, so a repeat in VASP isn't wholly independent. "}, "run_times": ["melt and quench of 2 cells with the learned potential PET-MAD, 64 runs (164 atoms): 2,078 to 4,706 s each on 4 vCPUs (AMD EPYC, Intel Xeon).", "r²SCAN relaxation in our DFT code, 128 runs (164 atoms): 149 to 1,070 s each on 16 vCPUs (AMD EPYC, Intel Xeon).", "HSE06 single point in our DFT code, 4 runs (164 atoms): 526 to 915 s each on 16 vCPUs (AMD EPYC, Intel Xeon)."]}